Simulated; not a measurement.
{"formula": "ZnFe2F6", "space_group": "P2_1/c", "property": "refractive index and optical absorption", "method": {"name": "r²SCAN+U by independent particles, moved to HSE06's gap, without excitons, local fields, phonons or spin–orbit coupling", "program": "dft", "known_error": "We have no test on magnets, and in our tests on 54 other crystals with direct gaps over 1.2 eV, it missed the refractive index measured below the gap by 3% on average."}, "notes": ["In a magnet one shift for all transitions is crude, and those within an ion's own shell, which colour many such crystals, are missing.", "The onsets share the error of HSE06's gap. In our tests on 44 magnetic insulators of 3d metals, HSE06 missed the measured gap, mostly an edge of absorption, by 0.7 eV on average, and was usually too wide.", "The remaining notes are on the crystal's structure and ground state.", "In our tests on five chlorides and bromides, the gap in r²SCAN with a U was up to 1.5 eV too narrow. We have tested no fluoride, whose gap may be several eV too narrow.", "r²SCAN+U can choose the wrong magnetic order, or give one to a crystal that really has none."], "structure": {"cell": {"a": 5.442, "b": 4.821, "c": 10.149, "beta": 121}, "sites": [["Zn", "2a", 0, 0, 0], ["Fe", "4e", 0.3155, 0.0013, 0.8132], ["F", "4e", 0.0044, 0.2256, 0.1687], ["F", "4e", 0.3223, 0.1981, 0.9967], ["F", "4e", 0.3331, 0.7282, 0.6705]], "relaxed_in": "r²SCAN+U (U = 2.5 eV on Fe)", "starting_structure": "a calculated one from the Alexandria database"}, "values": {"refractive_index_at_long_wavelengths": 1.51, "electronic_permittivity": 2.29, "refractive_index_at_589_nm": 1.52, "refractive_index_at_589_nm_by_polarisation": {"along b": 1.51, "at 54° from c": 1.53, "at 23° from a": 1.54}, "birefringence_at_long_wavelengths": 0.032, "birefringence_at_589_nm": 0.033, "abbe_number": 63, "onset_of_direct_absorption_at_1_per_μm_eV": 5.98, "onset_above_band_gap_eV": 2.69, "onset_of_direct_absorption_at_10_per_μm_eV": 6.43, "direct_absorption_at_589_nm_per_μm": 0, "efficiency_of_an_ideal_solar_cell_0.5_μm_thick_by_direct_absorption_percent": 0.0}, "ground_state": {"method": "r²SCAN+U", "program": "dft", "energy_above_hull_meV_per_atom": 48, "magnetic_order": "antiferromagnetic"}, "notes_on_the_results": {"notes": ["Every transition is moved up by 0.72 eV, which makes the least direct gap 3.29 eV, as in HSE06. That is also its band gap.", "The transition across r²SCAN+U's least direct gap, at Γ, is forbidden or nearly so: its Kane energy 2|p|²/m is under 0.01 eV. No transition at that point up to 3.0 eV higher has a mean Kane energy of 1 eV.", "Direct absorption that is under 1 per μm, but can still matter in a thick piece, begins at the least direct gap of 3.29 eV.", "Some polarisation reaches 1 per μm at 5.85 eV, and at 6.11 eV all of them do, a spread of 0.26 eV. The first polarisation lies along b and the last at 21° from c, 90° apart.", "Up to 10 eV, the mean ε₂, smoothed by 0.1 eV, has a peak of 0.40 at 6.5 eV.", "The remaining notes are on the crystal's structure and ground state.", "Another structure of this formula, one from Alexandria in space group P4_2/mnm, lies 45 meV per atom below the crystal."]}, "run_times": {"this_property": ["HSE06 single point with band energies (18 atoms, 32 k-points, bands at 4 k-points, spin-polarised): 88 s on 16 vCPUs (AMD EPYC).", "r²SCAN+U single point with independent-particle optics (18 atoms, 168 k-points, 84-point k-mesh for the optics, 157 bands, k·p interpolation between the k-points, spin-polarised): 80 s on 16 vCPUs (AMD EPYC).", "r²SCAN+U single point with independent-particle optics (18 atoms, 168 k-points, 1 k-point for the optics, 48 empty bands, spin-polarised): 1.8 min on 16 vCPUs (AMD EPYC).", "Together these used 73 vCPU-minutes."]}}